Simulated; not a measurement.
{"formula": "ZnSiP2", "space_group": "I-42d", "property": "point defect", "of": {"defect": "C on P's site"}, "method": {"name": "r²SCAN supercell at one k-point, searched from several starting structures in PBEsol, corrected for its size, and set against HSE06's band edges", "program": "VASP 6.6.1, with our DFT code for the band edges and the permittivity, and pydefect 0.10.1 for the correction", "known_error": "Twenty-four acceptors' levels were 0.26 eV from measured ones on average, and mostly too deep; formation energies were 0.5 eV off for Schottky and Frenkel pairs, nearly all in halides, and a like calculation of neutral oxygen vacancies was 0.8 eV off."}, "notes": ["Charges from +1 to −1 were calculated, in a supercell of 48 atoms whose images lie 10.0 Å apart. There, at one mean-value k-point, away from Γ, VASP relaxed eight defect structures with PBEsol, and then, with r²SCAN, the best at each charge that the defect held. A relaxation stops, often at its first step in the second functional, once it is predicted to gain under 4 meV more in the first or 8 meV in the second, and that gain is counted. One that runs out of steps may have up to 50 meV left. The size correction (after Kumagai and Oba) uses a static permittivity of 11.2 to 11.3 by axis.", "Only the nearest neighbours are listed, so longer bonds may be left out.", "The remaining notes are on the crystal's structure and ground state.", "The gap in r²SCAN is typically 20 to 30% too narrow, by our tests."], "caution": "Some of these results are doubtful; see the notes after them.", "structure": {"cell": {"a": 5.378, "c": 10.466}, "sites": [["Zn", "4a", 0, 0, 0], ["Si", "4b", 0, 0, 0.5], ["P", "8d", 0.2668, 0.25, 0.125]], "relaxed_in": "r²SCAN", "starting_structure": "a calculated one from the Open Quantum Materials Database"}, "values": {"host_band_gap_eV": 1.99, "stable_charges": [0, -1], "transition_levels": [{"charges": "0/-1", "above_valence_band_eV": 0.04, "below_conduction_band_eV": 1.94, "kind": "shallow acceptor"}], "formation_energy_with_fermi_level_at_valence_band_top_eV": {"0": 2.53, "-1": 2.57}, "formation_energy_with_fermi_level_in_mid_gap_eV": 1.58, "growth_for_these_energies": {"favours_the_defect": "most", "chemical_potentials_from_elements_at_0_K_eV": {"C": 0.0, "P": -0.42}, "in_equilibrium_with": ["elemental C", "solid SiC from the Materials Project", "solid Zn₃P₂ from the Materials Project"]}}, "ground_state": {"method": "r²SCAN", "program": "our DFT code", "energy_above_hull_meV_per_atom": 0, "magnetic_order": "none"}, "notes_on_the_results": {"notes": ["Aligned by the mean electrostatic potential, HSE06's valence-band top lies 0.33 eV below r²SCAN's, and its conduction-band bottom 0.10 eV above r²SCAN's, whose gap is 1.57 eV with the supercell's settings. Unless it is said below, a deep level stays put while those edges move, so its depth changes by that edge's shift.", "The level (0/−1) is shallow: no deeper state of its hole was found by a search that began in PBEsol, and a hydrogen-like model with a calculated band mass of 0.42 free-electron masses binds it by roughly 0.045 eV.", "At a charge of −1, it has 2 Si at 1.86 Å and 2 Zn at 2.09 Å, where P had 2 Si at 2.26 Å and 2 Zn at 2.36 Å.", "With the Fermi level at the valence-band top, the formation energy is 3.72 eV at a charge of +1. By these runs that charge is never stable, and in a larger cell the defect may not keep it."]}, "run_times": {"this_property": ["Our DFT code, r²SCAN single point (8 atoms, 75 k-points): 4 s on 4 vCPUs (AMD EPYC).", "Our DFT code, HSE06 single point with band energies (8 atoms, 75 k-points, bands at 2 k-points): 25 s on 16 vCPUs (AMD EPYC).", "Our DFT code, r²SCAN single point with band energies (8 atoms, 147 k-points, bands at 4 k-points): 4 s on 4 vCPUs (AMD EPYC).", "Our DFT code, r²SCAN DFPT Γ-point phonons, permittivity and Born charges with their ground state (8 atoms, 5×5×5 k-mesh, further k-points of its own for the field's response): 18 s on 16 vCPUs (AMD EPYC).", "pydefect, finite-size charge corrections, 7 runs: 2 to 3 s each on 4 vCPUs (AMD EPYC), summing to 16 s.", "Its runs, timed or not, include those on the perfect crystal, and any on an element, but not those behind its hull of competing phases."]}}